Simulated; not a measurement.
{"material": "In(101) on VC(110) (rock salt structure)", "family": "metal films on conducting carbides and nitrides", "design": {"metal": "In(101)", "substrate": "VC(110)"}, "interface": "In(101) on VC(110) (rock salt structure)", "metal_structure": "body-centred tetragonal", "model": "A clean film on a clean face, at 0 K. It is strained to a common cell with at least six of its atoms to a layer, and never to a smaller one or a multiple of that, even where the two lattices match, so it usually meets the face at many different sites. The work of adhesion is the work to part them, or twice the metal's surface energy if that is less. The contact angle follows from it by the Young–Dupré equation.", "method": "r²SCAN+rVV10 with PAW, in the DFT code. The learned potential PET-MAD searched for the face's reconstruction and the film's placing, and DFT relaxed the lowest that it found, with the ceramic's lower half held and the film's outer layers rigid. There is no dipole correction. The film was laid on two reconstructions. The first is from a search of the face's smallest cell, and the second is the lowest that fits this cell from further searches, of larger cells too. The work is counted from the more stable interface, which is the first, to the lower of the two bare slabs and of the two free films. The structures, the distances and the work before the sides relax are that interface's. The ceramic's surface energy is that of the lowest reconstruction that PET-MAD found in short searches of the face's smallest cell and of larger ones, by r²SCAN+rVV10, with its own PAW datasets and a smooth cutoff centred on 390 eV. It was relaxed on the slab's top, and the underside's share was taken off, so that the value is for a slab with it on both faces. A longer search might lower it. Each material's crystal, the ceramic's surface energy and the metal's were calculated once beforehand, and aren't among this design's timed runs. The crystals are from the DFT code, and a surface energy whose method isn't given above is from the DFT code.", "check_against_measurements": {"summary": "The work of adhesion was compared with published wetting, mostly read at second hand (Samsonov 1980, Xiao 1996, Nicholas 1998, Frage 2002, and others). Nearly all is of liquid drops, whose works were divided by 0.78, the median ratio of the liquids' measured tensions to the calculated surface energies. Only six pairs on these crystals were scored, too few for a verdict. Changes between Ag, Cu, Co and Ni on TiN were 0.89 J/m² off, against 1.68 for predicting none. The one change of substrate was 2.7 J/m² off, against a single doubtful angle for Co on ZrN, so the least change is supported only for a change of metal. On TiN and TiC, Ag, Cu, Co and Sn came out 0.5 to 1.2 J/m² too high. Pairs that reacted in the laboratory or were disputed were left out, though some are allowed here, such as Co on TiC. The angle was not scored, and the height is unchecked. Those six are all on the rock salt structure. Two that were found later, Cu on Mo₂C and Ag on Ti₂SnC, were missed by 0.1 and 0.2 J/m². The second was calculated to wet fully, so its value is just twice silver's surface energy. The other structures are unchecked, as are films of Sb, Bi and compounds.", "properties": {"work of adhesion": {"bar": "missed, with an error in a change of 1.30 J/m² where at most 0.45 was allowed, on 4 independent changes where 8 were needed", "least_change_taken_as_resolved": "1.5 J/m²"}}}, "caution": "Some of these results are doubtful; see the notes after them.", "work_of_adhesion_J_per_m2": 1.03, "work_to_part_J_per_m2": 2.21, "work_to_part_before_sides_relax_J_per_m2": 2.65, "work_to_part_by_PET_MAD_J_per_m2": null, "given_back_as_sides_relax_J_per_m2": null, "contact_angle_degrees": 0, "metal_surface_energy_J_per_m2": 0.52, "ceramic_surface_energy_mean_of_both_faces_J_per_m2": 3.3, "first_layer_above_highest_ceramic_atom_angstrom": 2.03, "first_layer_to_nearest_ceramic_atom": {"In–C": {"least_angstrom": 2.34, "mean_angstrom": 2.75, "film_atoms": 8, "film_atoms_near_the_least": 4, "near_means_within_angstrom": 0.35}, "In–V": {"least_angstrom": 2.87, "mean_angstrom": 2.94, "film_atoms": 8, "film_atoms_near_the_least": 8, "near_means_within_angstrom": 0.35}}, "in_the_top_angstrom_of_a_cell_of_the_bare_face": "1 C and 1 V, for the reconstruction under the film", "area_angstrom2": 72.7, "film_principal_strains": [-0.0055, -0.0386], "angle_as_laid_between_film_shortest_in_plane_bond_and_face_shortest_repeat_degrees": 90.0, "k_mesh": [4, 2, 1], "structure_relaxed_by_PET_MAD": {"cell_angstrom": [[5.852, 0.0, 0.0], [0.0, 12.415, 0.0], [0.0, 0.0, 29.143]], "elements": ["C", "C", "C", "C", "C", "C", "V", "V", "V", "V", "V", "V", "C", "C", "C", "C", "C", "C", "V", "V", "V", "V", "V", "V", "C", "C", "C", "C", "C", "C", "V", "V", "V", "V", "V", "V", "C", "C", "C", "C", "C", "C", "V", "V", "V", "V", "V", "V", "C", "C", "C", "C", "C", "C", "V", "V", "V", "V", "V", "V", "C", "C", "C", "C", "C", "C", "V", "V", "V", "V", "V", "V", "In", "In", "In", "In", "In", "In", "In", "In", "In", "In", "In", "In", "In", "In", "In", "In", "In", "In", "In", "In", "In", "In", "In", "In", "In", "In", "In", "In", "In", "In", "In", "In"], "positions_angstrom": [[0.002, 2.072, 5.5], [0.002, 6.21, 5.5], [0.002, 10.349, 5.5], [2.928, 2.072, 5.5], [2.928, 6.21, 5.5], [2.928, 10.349, 5.5], [0.001, 0.001, 5.727], [0.001, 4.139, 5.727], [0.001, 8.277, 5.727], [2.927, 0.001, 5.727], [2.927, 4.139, 5.727], [2.927, 8.277, 5.727], [1.464, 0.001, 6.979], [1.464, 4.14, 6.979], [1.464, 8.278, 6.979], [4.39, 0.001, 6.979], [4.39, 4.14, 6.979], [4.39, 8.278, 6.979], [1.464, 2.07, 6.954], [1.464, 6.209, 6.954], [1.464, 10.347, 6.954], [4.39, 2.07, 6.954], [4.39, 6.209, 6.954], [4.39, 10.347, 6.954], [0.0, 2.069, 8.469], [0.0, 6.207, 8.469], [0.0, 10.346, 8.469], [2.926, 2.069, 8.469], [2.926, 6.207, 8.469], [2.926, 10.346, 8.469], [0.0, 0.0, 8.469], [0.0, 4.138, 8.469], [0.0, 8.277, 8.469], [2.926, 0.0, 8.469], [2.926, 4.138, 8.469], [2.926, 8.277, 8.469], [1.466, -0.002, 9.919], [1.462, 4.137, 9.927], [1.463, 8.274, 9.939], [4.387, -0.002, 9.92], [4.392, 4.137, 9.927], [4.39, 8.274, 9.939], [1.462, 2.071, 9.925], [1.466, 6.212, 9.931], [1.46, 10.337, 9.928], [4.389, 2.071, 9.925], [4.386, 6.211, 9.932], [4.392, 10.337, 9.926], [-0.001, 2.062, 11.404], [-0.002, 6.203, 11.412], [-0.001, 10.345, 11.399], [2.925, 2.068, 11.405], [2.925, 6.204, 11.406], [2.925, 10.343, 11.409], [-0.0, 0.002, 11.386], [-0.004, 4.133, 11.478], [-0.002, 8.27, 11.47], [2.922, -0.0, 11.466], [2.926, 4.131, 11.407], [2.925, 8.281, 11.462], [1.482, -0.0, 12.908], [1.444, 4.125, 12.928], [1.459, 8.278, 12.965], [4.369, 0.002, 12.907], [4.406, 4.125, 12.927], [4.391, 8.277, 12.963], [1.462, 2.06, 12.701], [1.46, 6.192, 12.704], [1.46, 10.369, 12.698], [4.387, 2.056, 12.7], [4.389, 6.191, 12.705], [4.389, 10.371, 12.696], [5.843, 2.899, 15.037], [8.77, 1.414, 15.109], [5.846, 5.989, 15.2], [8.774, 4.5, 14.704], [5.845, 9.04, 14.807], [8.772, 7.607, 14.783], [5.848, -0.218, 14.687], [8.773, 10.674, 15.172], [5.851, 2.952, 17.971], [8.788, 1.392, 18.008], [5.828, 6.058, 18.062], [8.763, 4.485, 17.769], [5.826, 9.152, 17.829], [8.752, 7.617, 17.807], [5.848, 12.264, 17.767], [8.757, 10.721, 18.045], [5.876, 2.922, 20.944], [8.802, 1.37, 20.944], [5.876, 6.026, 20.944], [8.802, 4.474, 20.944], [5.876, 9.13, 20.944], [8.802, 7.578, 20.944], [5.876, 12.233, 20.944], [8.802, 10.681, 20.944], [4.711, 4.474, 23.643], [7.637, 2.922, 23.643], [4.711, 7.578, 23.643], [7.637, 6.026, 23.643], [4.711, 10.681, 23.643], [7.637, 9.13, 23.643], [4.711, 1.37, 23.643], [7.637, 12.233, 23.643]]}, "structure_relaxed_by_DFT": {"cell_angstrom": [[5.852, 0.0, 0.0], [0.0, 12.415, 0.0], [0.0, 0.0, 29.143]], "elements": ["C", "C", "C", "C", "C", "C", "V", "V", "V", "V", "V", "V", "C", "C", "C", "C", "C", "C", "V", "V", "V", "V", "V", "V", "C", "C", "C", "C", "C", "C", "V", "V", "V", "V", "V", "V", "C", "C", "C", "C", "C", "C", "V", "V", "V", "V", "V", "V", "C", "C", "C", "C", "C", "C", "V", "V", "V", "V", "V", "V", "C", "C", "C", "C", "C", "C", "V", "V", "V", "V", "V", "V", "In", "In", "In", "In", "In", "In", "In", "In", "In", "In", "In", "In", "In", "In", "In", "In", "In", "In", "In", "In", "In", "In", "In", "In", "In", "In", "In", "In", "In", "In", "In", "In"], "positions_angstrom": [[0.002, 2.072, 5.5], [0.002, 6.21, 5.5], [0.002, 10.349, 5.5], [2.928, 2.072, 5.5], [2.928, 6.21, 5.5], [2.928, 10.349, 5.5], [0.001, 0.001, 5.727], [0.001, 4.139, 5.727], [0.001, 8.277, 5.727], [2.927, 0.001, 5.727], [2.927, 4.139, 5.727], [2.927, 8.277, 5.727], [1.464, 0.001, 6.979], [1.464, 4.14, 6.979], [1.464, 8.278, 6.979], [4.39, 0.001, 6.979], [4.39, 4.14, 6.979], [4.39, 8.278, 6.979], [1.464, 2.07, 6.954], [1.464, 6.209, 6.954], [1.464, 10.347, 6.954], [4.39, 2.07, 6.954], [4.39, 6.209, 6.954], [4.39, 10.347, 6.954], [0.0, 2.069, 8.469], [0.0, 6.207, 8.469], [0.0, 10.346, 8.469], [2.926, 2.069, 8.469], [2.926, 6.207, 8.469], [2.926, 10.346, 8.469], [0.0, 0.0, 8.469], [0.0, 4.138, 8.469], [0.0, 8.277, 8.469], [2.926, 0.0, 8.469], [2.926, 4.138, 8.469], [2.926, 8.277, 8.469], [1.462, 0.002, 9.909], [1.463, 4.138, 9.91], [1.462, 8.278, 9.912], [4.389, 0.002, 9.908], [4.388, 4.138, 9.91], [4.389, 8.278, 9.912], [1.463, 2.068, 9.929], [1.46, 6.204, 9.93], [1.466, 10.352, 9.928], [4.389, 2.068, 9.929], [4.392, 6.205, 9.93], [4.385, 10.352, 9.929], [-0.001, 2.068, 11.406], [-0.001, 6.21, 11.408], [-0.001, 10.352, 11.402], [2.926, 2.073, 11.407], [2.925, 6.207, 11.403], [2.925, 10.348, 11.407], [-0.0, 0.009, 11.371], [0.0, 4.145, 11.431], [-0.0, 8.269, 11.412], [2.927, 0.001, 11.435], [2.926, 4.13, 11.377], [2.926, 8.291, 11.4], [1.484, 0.005, 12.893], [1.443, 4.138, 12.896], [1.458, 8.281, 12.907], [4.367, 0.004, 12.893], [4.407, 4.138, 12.896], [4.392, 8.281, 12.906], [1.462, 2.07, 12.694], [1.465, 6.207, 12.692], [1.46, 10.353, 12.691], [4.39, 2.07, 12.694], [4.386, 6.208, 12.692], [4.391, 10.353, 12.691], [5.85, 2.94, 15.012], [8.776, 1.374, 15.086], [5.847, 6.004, 15.195], [8.776, 4.481, 14.704], [5.848, 9.059, 14.826], [8.775, 7.625, 14.783], [5.85, -0.196, 14.689], [8.773, 10.705, 15.17], [5.872, 2.934, 17.998], [8.799, 1.379, 18.033], [5.873, 6.036, 18.083], [8.802, 4.479, 17.769], [5.873, 9.129, 17.889], [8.8, 7.605, 17.847], [5.878, 12.246, 17.745], [8.8, 10.694, 18.071], [5.873, 2.924, 20.964], [8.799, 1.372, 20.964], [5.873, 6.028, 20.964], [8.799, 4.476, 20.964], [5.873, 9.132, 20.964], [8.799, 7.58, 20.964], [5.873, 12.235, 20.964], [8.799, 10.683, 20.964], [4.708, 4.476, 23.663], [7.634, 2.924, 23.663], [4.708, 7.58, 23.663], [7.634, 6.028, 23.663], [4.708, 10.683, 23.663], [7.634, 9.132, 23.663], [4.708, 1.372, 23.663], [7.634, 12.235, 23.663]]}, "work_of_adhesion_is_capped": "The calculated work to part is larger than the metal's own work of cohesion, so the work of adhesion is the latter. The work to part is the interface's, and a margin of under about 0.1 J/m² doesn't settle which would break first.", "notes_on_the_results": {"warnings": ["The film lies on a reconstruction that, when bare, is 0.24 J/m² above the other. The work to part assumes that the face has time to rebuild as it's bared, and would be 2.45 J/m² if it hadn't. A film that is laid cold may stay on the lower reconstruction, where it takes 1.58 J/m² to part.", "The face's reconstructions come from short searches, so the film or the bare face may prefer yet another."], "why_null": "work_to_part_by_PET_MAD_J_per_m2 and given_back_as_sides_relax_J_per_m2 weren't calculated for the slabs that give the work to part."}, "run_times": ["search of a film's placings with PET-MAD (104 atoms): 73 s on 16 vCPUs (AMD EPYC).", "r²SCAN+rVV10 relaxation of a slab, 5 runs (32 to 104 atoms): 32 to 211 s each on 16 vCPUs (AMD EPYC).", "r²SCAN+rVV10 single point of a bare slab, 2 runs (72 atoms): 17 to 19 s each on 16 vCPUs (AMD EPYC).", "r²SCAN+rVV10 single point of a bare film in the DFT code, 2 runs (32 atoms): 9 to 25 s each on 16 vCPUs (AMD EPYC, Intel Xeon).", "r²SCAN+rVV10 single point of a joined cell, 2 runs (104 atoms): 28 to 62 s each on 16 vCPUs (AMD EPYC, Intel Xeon).", "search of a film's placings with PET-MAD (104 atoms): 75 s on 16 vCPUs (AMD EPYC).", "r²SCAN+rVV10 relaxation of a joined cell (104 atoms): 155 s on 16 vCPUs (AMD EPYC).", "r²SCAN+rVV10 relaxation of a bare slab, 2 runs (72 atoms): 43 to 132 s each on 16 vCPUs (AMD EPYC).", "r²SCAN+rVV10 relaxation of a bare film in the DFT code, 2 runs (32 atoms): 52 to 165 s each on 16 vCPUs (Intel Xeon)."]}